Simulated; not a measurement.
{"formula": "Lu(BH4)3", "space_group": "Fm-3c", "property": "electric field gradients and quadrupole couplings", "method": {"name": "r²SCAN", "program": "dft", "known_error": "In our tests on 74 crystals, 83 quadrupole couplings of various elements lay typically 10% from the measured ones, and within 25% four times in five, though small ones can be far off."}, "notes": ["The gradients are for atoms at rest. Vzz is the tensor's principal value of largest size. A coupling is the size of eQVzz/h, for the isotope's tabulated quadrupole moment Q (Stone, IAEA, INDC(NDS)-0833, 2021).", "Spin–orbit coupling is left out, which can move the gradients at and beside Lu. In our tests it moved some heavy elements' by next to nothing, and Bi's in Bi₂Se₃ by over half.", "Our tests had no ²H.", "The remaining notes are on the crystal's structure and ground state.", "The gap in r²SCAN is typically 20 to 30% too narrow, by our tests."], "values": {"sites": {"Lu": {"Vzz_1e21_V_per_m2": 0.0}, "B": {"Vzz_1e21_V_per_m2": 0.01, "asymmetry": 0.0, "Vzz_axis": "along ⟨100⟩", "isotope": "11B", "quadrupole_coupling_size_MHz": 0.01, "highest_NQR_line_MHz": 0.005}, "H": {"Vzz_1e21_V_per_m2": 1.73, "asymmetry": 0.23, "isotope": "2H", "quadrupole_coupling_size_MHz": 0.119, "highest_NQR_line_MHz": 0.096}}}, "structure": {"cell": {"a": 10.759}, "sites": [["Lu", "8b", 0, 0, 0], ["B", "24c", 0.25, 0, 0], ["H", "96i", 0, 0.0946, 0.1874]], "relaxed_in": "r²SCAN", "starting_structure": "a calculated one from the Materials Project"}, "ground_state": {"method": "r²SCAN", "program": "dft", "energy_above_hull_meV_per_atom": 0, "magnetic_order": "none"}, "notes_on_the_results": {"notes": ["Among the atoms of B, Vzz lies along 3 different directions.", "By Löwdin's projections, B's p orbital along the axis of Vzz holds 0.95 electrons, and the two across it 0.87 each on average. These counts move charge from anions to cations, so they compare only between sites with like neighbours, and to about 0.03 electron. In our tests an imbalance of under 0.2 electron followed the gradient poorly."]}, "run_times": {"this_property": ["r²SCAN single point with electric field gradients (32 atoms, 5×5×5 k-mesh): 9 s on 4 vCPUs (Intel Xeon).", "r²SCAN single point (32 atoms, 5×5×5 k-mesh): 11 s on 4 vCPUs (Intel Xeon).", "Together these used 80 vCPU-seconds."]}}